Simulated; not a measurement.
{"formula": "La3YIn", "space_group": "Cmcm", "property": "electric field gradients and quadrupole couplings", "method": {"name": "r²SCAN", "program": "dft", "known_error": "In our tests on 74 crystals, 83 quadrupole couplings of various elements lay typically 10% from the measured ones, and within 25% four times in five, though small ones can be far off."}, "notes": ["The gradients are for atoms at rest. Vzz is the tensor's principal value of largest size. A coupling is the size of eQVzz/h, for the isotope's tabulated quadrupole moment Q (Stone, IAEA, INDC(NDS)-0833, 2021). A site's number counts its element's sites in the structure's order.", "Spin–orbit coupling is left out, which can move the gradients at and beside In. In our tests it moved some heavy elements' by next to nothing, and Bi's in Bi₂Se₃ by over half.", "At La1, La2, La3 and Y, a coarser mesh of k-points may change the gradient by up to a quarter, or by 0.04 × 10²¹ V/m² where it is small."], "caution": "Some of these results are doubtful; see the notes after them.", "structure": {"cell": {"a": 4.891, "b": 27.085, "c": 4.905}, "sites": [["La", "4c", 0, 0.0515, 0.25], ["La", "4c", 0, 0.2522, 0.25], ["La", "4c", 0, 0.4398, 0.25], ["Y", "4c", 0, 0.6523, 0.25], ["In", "4c", 0, 0.8467, 0.25]], "relaxed_in": "r²SCAN", "starting_structure": "a calculated one from the Alexandria database"}, "values": {"sites": {"La1": {"Vzz_1e21_V_per_m2": -8.78, "asymmetry": 0.06, "isotope": "139La", "quadrupole_coupling_size_MHz": 43.7, "highest_NQR_line_MHz": 9.37}, "La2": {"Vzz_1e21_V_per_m2": -10.6, "asymmetry": 0.39, "isotope": "139La", "quadrupole_coupling_size_MHz": 52.8, "highest_NQR_line_MHz": 11.1}, "La3": {"Vzz_1e21_V_per_m2": -11.9, "asymmetry": 0.86, "isotope": "139La", "quadrupole_coupling_size_MHz": 59.1, "highest_NQR_line_MHz": 11.6}, "Y": {"Vzz_1e21_V_per_m2": 3.31, "asymmetry": 0.48}, "In": {"Vzz_1e21_V_per_m2": 5.08, "asymmetry": 0.73, "Vzz_axis": "along b", "isotope": "115In", "quadrupole_coupling_size_MHz": 94.9, "highest_NQR_line_MHz": 15.1}}}, "ground_state": {"method": "r²SCAN", "program": "dft", "energy_above_hull_meV_per_atom": 60, "magnetic_order": "none"}, "notes_on_the_results": {"notes": ["By Löwdin's projections, In's p orbital along the axis of Vzz holds 0.71 electrons, and the two across it 0.86 each on average. These counts move charge from anions to cations, so they compare only between sites with like neighbours, and to about 0.03 electron. In our tests an imbalance of under 0.2 electron followed the gradient poorly.", "Where the asymmetry is near 1, Vzz's sign and axis say little."]}, "run_times": {"this_property": ["r²SCAN single point with electric field gradients, 2 runs (10 atoms): 20 s (640 k-points) and 27 s (1,512 k-points) on 16 vCPUs (AMD EPYC).", "r²SCAN single point (10 atoms, 280 k-points): 52 s on 4 vCPUs (AMD EPYC).", "Together these used 16 vCPU-minutes."]}}